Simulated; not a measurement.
{"formula": "YbCuBi", "space_group": "P6_3mc", "property": "Bader charges", "method": {"name": "r²SCAN, with Bader's analysis of the density", "program": "our DFT code", "known_error": "In our tests on over 100 crystals, our DFT code's and VASP's mean charges of an element differed by 0.01 e in the median, and by about 0.3 e at most, in perchlorates, where our DFT code's match a calculation with all the electrons."}, "notes": ["A Bader charge is not an oxidation state: in a salt it's usually smaller, and in an alloy it also counts how the atoms share the space.", "Our own script averages the atoms' charges, and gives any maximum of the density on a bond between two like atoms of a non-metal or metalloid to those atoms.", "Electrons between the atoms, as in an electride, count as an atom's unless the density has a maximum there.", "The values leave out spin–orbit coupling.", "The remaining notes are on the crystal's structure and ground state.", "r²SCAN binds trivalent Yb too weakly, by about 0.6 eV for each Yb atom beyond its usual error, and divalent YbCl₂ by 0.4, in our tests against measurement."], "caution": "The crystal's structure or ground state is in some doubt; see the notes after the results.", "values": {"mean_charges_e": {"Yb": 1.33, "Cu": -0.34, "Bi": -0.99}, "mean_basin_volumes_Å3": {"Yb": 17.4, "Cu": 18.2, "Bi": 33.8}}, "structure": {"cell": {"a": 4.609, "c": 7.54}, "sites": [["Yb", "2a", 0, 0, 0], ["Cu", "2b", "1/3", "2/3", 0.1768], ["Bi", "2b", "1/3", "2/3", 0.7681]], "relaxed_in": "r²SCAN", "starting_structure": "a calculated one from the Materials Project"}, "ground_state": {"method": "r²SCAN", "program": "our DFT code", "energy_above_hull_meV_per_atom": 58, "magnetic_order": "none"}, "notes_on_the_results": {"notes": ["The remaining notes are on the crystal's structure and ground state.", "Learned potentials relaxed some other structures of this formula and put them higher, and DFT didn't calculate them, so one may still be lower.", "r²SCAN puts ytterbium's filled 4f states too high, which often closes a gap. In that functional the crystal's electrons nearly fill whole bands, so the real one may well be a semiconductor.", "Spin–orbit coupling takes the ground state's density of states at the Fermi level from 0.18 to 1.28 per eV per atom. So large a change may come from a sharp peak, and is then unreliable."]}, "run_times": {"this_property": ["Our DFT code, r²SCAN single point with Bader charges (6 atoms, 847 k-points): 30 s on 4 vCPUs (AMD EPYC)."]}}